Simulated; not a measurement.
{"formula": "GaAl2Sb3", "space_group": "Cc", "property": "self-trapping of a carrier as a small polaron", "of": {"carrier": "hole"}, "method": {"name": "r²SCAN+rVV10 supercell at one k-point, searched from several distortions in PBEsol, with the carrier's self-interaction avoided by taking its energy from an orbital of the distorted, neutral cell and its forces from a run with a twentieth of it", "program": "VASP 6.6.1, with our DFT code for the permittivities", "known_error": "In 34 cases in oxides and halides, of which only three were free holes, it agreed with measurement on whether a carrier traps itself."}, "notes": ["A starting distortion around a single atom was calculated for Sb, and for no other element.", "Only a few of the crystal's bonds and sites were distorted, so a trap elsewhere isn't ruled out.", "The values leave out spin–orbit coupling.", "The remaining notes are on the crystal's structure and ground state.", "The gap in r²SCAN+rVV10 is typically 20 to 30% too narrow, by our tests.", "With spin–orbit coupling a gap in r²SCAN+rVV10 is usually too narrow, so it needn't be nearer the real one than the gap without."], "structure": {"cell": {"a": 7.518, "b": 13.024, "c": 7.519, "beta": 109.38}, "sites": [["Ga", "4a", 0, 0.0828, 0], ["Al", "4a", -0.0003, 0.2496, 0.5], ["Al", "4a", 0.0005, 0.4165, 1.0003], ["Sb", "4a", 0.1244, 0.0826, 0.3736], ["Sb", "4a", 0.1244, 0.2489, 0.8752], ["Sb", "4a", 0.1266, 0.4166, 0.3756]], "relaxed_in": "r²SCAN+rVV10", "starting_structure": "a calculated one from the Alexandria database"}, "values": {"trapping_energy_eV": 0.0}, "ground_state": {"method": "r²SCAN+rVV10", "program": "our DFT code", "energy_above_hull_meV_per_atom": 3, "magnetic_order": "none"}, "notes_on_the_results": {"notes": ["The supercell has 48 atoms, and its images lie 11.5 Å apart. In that cell, at one mean-value k-point, away from Γ, VASP relaxed three starting distortions with PBEsol, in which none bound the hole, and then the likeliest of them with r²SCAN+rVV10. In r²SCAN+rVV10, at that k-point, the undistorted cell's highest filled orbital is 81% on Sb, 12% on Ga and 6% on Al, counting only what lies within spheres about the atoms.", "No self-trapped hole was found. From the likeliest starting structure it spread too far to count as localised in both functionals, even when the forces that it exerts on the atoms were artificially increased. So the trapping energy is given as 0. A large polaron, wider than the cell, isn't ruled out."]}, "run_times": {"this_property": ["Our DFT code, r²SCAN single point, 2 runs (12 atoms): 10 s (3×3×3 k-mesh) and 43 s (5×5×5 k-mesh) on 4 vCPUs.", "Our DFT code, r²SCAN single point with band energies (12 atoms, 3×3×3 k-mesh, bands at 76 k-points): 12 s on 16 vCPUs (Intel Xeon).", "Our DFT code, r²SCAN single point with band energies, 3 runs (12 atoms, 3×3×3 k-mesh): from 11 s (bands at 9 k-points) to 19 s (bands at 28 k-points) on 4 vCPUs (AMD EPYC), summing to 47 s.", "Our DFT code, r²SCAN DFPT Γ-point phonons, permittivity and Born charges with their ground state (12 atoms, 4×4×4 k-mesh, 6×6×6 k-mesh for the density and further k-points of its own for the field's response): 4.3 min on 16 vCPUs (AMD EPYC)."]}}